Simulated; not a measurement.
{"conductor": "CoSi (B20)", "boundary": "Σ5 (201) twin boundary", "disorientation_deg": 53.1, "series": ["The resistance of grain boundaries in CoSi (B20): twins by 180° on planes through [11-2]", "The resistance of the Σ5 (201) twin boundary in cubic conductors"], "method": "Landauer transmission at zero bias between two semi-infinite perfect crystals, from plane-wave PAW DFT in our DFT code, in r²SCAN, PBEsol and LDA, all on one structure. The junction's potential comes from a slab of 276 atoms, with about 25 Å or more of each crystal, k-points that span 57 Å or more, Fermi–Dirac occupations at 300 K and no search for lower electronic states. Each crystal's potential comes from a bulk run of its own. The plane waves fade out smoothly around 510 eV in r²SCAN, 390 eV in PBEsol and 510 eV in LDA. The conductance per area, G, is averaged over the electrons' energies at 300 K, with the atoms at rest, and is summed over 1,285 inequivalent k-points in r²SCAN, which the program refined. With G₁ and G₂ the perfect crystals' ballistic conductances, the specific resistance is 1/G − (1/G₁ + 1/G₂)/2, a formula that takes the arriving electrons' directions to be randomised. G is both spins' sum, as if they mixed freely in the crystals. 1 fΩ m² is 10⁻¹⁵ Ω m². In r²SCAN, PBEsol and LDA we left out the program's second self-consistent run, at 300 K and on refined k-points.", "structure_found_by": "The clean boundary is flat, ordered and at 0 K. 1,999 trials on interatomic potentials, ranked by the learned potential PET-MAD, proposed its forms, at the crystal's own composition. r²SCAN relaxed the best in a periodic bicrystal, whose boundaries are about 12 Å apart, and this is the lowest that ended soundly, or the simplest that ties with it. It was then set between two perfect crystals at r²SCAN's lattice, which were held at the offset of that bicrystal's grains, and r²SCAN relaxed the 18 Å between them again, in a slab with about 7 Å or more of each.", "tests": "On 15 ordered grain boundaries in 11 conductors, 25 Å of each crystal in the slab changed the resistance by at most 0.5%. Relaxing a region about 10 Å thicker around each of those boundaries changed its resistance by at most 2%. As a second code, SIESTA with TBtrans repeated 200 of our smaller ordered boundaries in PBEsol, on the same structures and by the same formula. Of those, 95 had a guest, and 183 were drawn at random. It gave no result on 2 more. Our DFT code's whole resistance differed from SIESTA's by a median 1.3%, and by at most 20%.", "lab_check": "We found no usable measurement of the resistance of a boundary or fault in such a compound. On elemental metals' clean boundaries this method missed its lab check, as in earlier studies, since real polycrystals resisted up to several times as much.", "doubts": ["Some of these results are doubtful; see the notes after them."], "results": {"r²SCAN": {"specific_resistance_fOhm_m2": 194, "conductance_per_fOhm_m2": 0.004787, "perfect_crystal's_ballistic_conductance_per_fOhm_m2": 0.0657, "percent_of_channels_reflected": 92.7, "specific_resistance_by_spin_fOhm_m2": {"up": 305, "down": 534}, "program's_estimate_of_the_k_sum's_error_in_the_conductance_percent": 0.9}, "PBEsol": {"specific_resistance_fOhm_m2": 36.5, "conductance_per_fOhm_m2": 0.02005, "perfect_crystal's_ballistic_conductance_per_fOhm_m2": 0.075, "percent_of_channels_reflected": 73.3, "specific_resistance_by_spin_fOhm_m2": {"up": 74.0, "down": 74.0}, "program's_estimate_of_the_k_sum's_error_in_the_conductance_percent": 0.8}, "LDA": {"specific_resistance_fOhm_m2": 35.0, "conductance_per_fOhm_m2": 0.02095, "perfect_crystal's_ballistic_conductance_per_fOhm_m2": 0.0782, "percent_of_channels_reflected": 73.2, "specific_resistance_by_spin_fOhm_m2": {"up": 70.9, "down": 70.9}, "program's_estimate_of_the_k_sum's_error_in_the_conductance_percent": 0.9}}, "range_across_methods_as_percent_of_their_mean": 179.6, "resistivity_that_one_such_boundary_across_a_line_every_10_nm_would_add_uOhm_cm": {"r²SCAN": 1940, "PBEsol": 365, "LDA": 350}, "copper_calculated_likewise": {"boundary": "Σ5 (210)[001] symmetric tilt boundary", "specific_resistance_fOhm_m2": {"r²SCAN": 0.142, "PBEsol": 0.14, "LAK": 0.146}, "this_boundary's_over_that": {"r²SCAN": 1400, "PBEsol": 260}}, "the_boundary": {"about": "In r²SCAN, for the clean boundary in the periodic bicrystal. A bond joins unlike atoms within 2.99 Å. An atom is disturbed if its neighbours lie, as a root mean square, over a tenth of the shortest bond from their places in either grain.", "lattice_constants_A": [4.382, 4.382, 4.382], "energy_J_m2": 1.399, "excess_volume_A3_per_A2": 0.32, "repeat's_area_A2": 42.9, "the_boundary's_plane_is": "no mirror or glide plane", "disturbed_atoms_per_nm2": 41.9, "net_bonds_missing_per_nm2": 14.0, "shortest_distances_A": {"bicrystal": {"Co–Co": 2.61, "Co–Si": 2.2, "Si–Si": 2.37}, "bulk": {"Co–Co": 2.7, "Co–Si": 2.29, "Si–Si": 2.71}}}, "its_electrons": {"method": "r²SCAN", "percent_reflected_at_0.15_eV_below_the_Fermi_level_at_it_and_0.15_eV_above": [93, 92, 72], "least_and_most_Bader_charge_e": {"between_the_crystals": {"Si": [0.4, 0.54], "Co": [-0.85, -0.24]}, "in_the_lower_crystal": {"Si": 0.53, "Co": -0.53}}, "least_and_most_moment_muB": {"Si": [-0.03, 0.0], "Co": [-0.09, 0.8]}}, "structure": {"repeat_in_the_plane_A": [[8.9455, -4.0005, 0.0], [1.7891, 4.0005, 0.0]], "lower_crystal": {"fills_the_heights_below_A": 3.099, "vectors_A": [[1.7891, 4.0005, 0.0], [-8.9455, 4.0005, 0.0], [-3.5782, 1.6002, 1.9599]], "atoms_A": [["Co", 5.331, -2.983, 2.486], ["Co", 5.183, 0.485, 4.284], ["Co", 6.746, -1.216, 5.673], ["Co", 4.063, -1.414, 5.834], ["Si", 5.331, 0.368, 6.589], ["Si", 5.555, -3.032, 4.876], ["Si", 3.877, -1.382, 3.529], ["Si", 6.56, -1.081, 3.283]]}, "atoms_between_A": [["Si", 6.562, -1.084, 3.277], ["Si", 3.875, -1.382, 3.525], ["Co", 1.379, 1.185, 3.716], ["Co", 7.644, -3.017, 3.878], ["Co", 5.182, 0.486, 4.279], ["Co", 3.54, 2.619, 4.451], ["Si", 8.912, -1.233, 4.628], ["Si", 7.346, 0.966, 4.868], ["Si", 2.981, 0.52, 5.244], ["Si", 0.3, 0.214, 5.493], ["Co", 6.749, -1.217, 5.658], ["Co", 4.062, -1.412, 5.831], ["Co", 1.606, 2.084, 6.26], ["Co", 8.909, 0.211, 6.409], ["Si", 5.327, 0.373, 6.576], ["Si", 3.769, 2.576, 6.842], ["Si", 8.346, -1.887, 7.2], ["Si", 5.666, -2.186, 7.425], ["Co", 3.163, 0.393, 7.644], ["Co", 0.487, 0.208, 7.818], ["Co", 6.976, -0.327, 8.161], ["Co", 5.33, 1.82, 8.359], ["Si", 1.765, 1.972, 8.561], ["Si", 9.136, 0.156, 8.82], ["Si", 4.76, -0.295, 9.123], ["Si", 2.134, -0.585, 9.465], ["Co", 8.51, -2.024, 9.65], ["Co", 5.895, -2.231, 9.728], ["Co", 3.441, 1.287, 10.245], ["Co", 1.776, 3.417, 10.285], ["Si", 7.001, -0.31, 10.408], ["Si", 5.622, 1.761, 10.809], ["Si", 1.271, 1.314, 11.045], ["Co", 5.016, -0.42, 11.432], ["Si", 8.964, 0.461, 11.495], ["Co", 2.406, -0.599, 11.839], ["Co", 7.418, -1.393, 12.317], ["Si", 3.843, 1.012, 12.661], ["Co", 9.025, -3.459, 12.724], ["Si", 5.236, -1.823, 13.111], ["Si", 9.592, -1.364, 13.347], ["Si", 3.109, 2.989, 13.748], ["Co", 5.793, 0.399, 13.871], ["Co", 8.491, 0.578, 13.911], ["Co", 2.014, 1.094, 14.428], ["Co", 3.603, -0.993, 14.506], ["Si", 7.226, -1.201, 14.691], ["Si", 8.76, -3.352, 15.034], ["Si", 4.185, 1.087, 15.336], ["Si", 6.863, 1.37, 15.595], ["Co", 9.354, -1.186, 15.797], ["Co", 3.105, 3.019, 15.995], ["Co", 5.537, -0.502, 16.338], ["Co", 7.183, -2.62, 16.512], ["Si", 1.828, 1.234, 16.731], ["Si", 3.393, -0.962, 16.956], ["Si", 7.75, -0.526, 17.314], ["Si", 10.43, -0.218, 17.58], ["Co", 3.993, 1.22, 17.747], ["Co", 6.674, 1.415, 17.897], ["Co", 9.128, -2.087, 18.325], ["Co", 1.829, -0.218, 18.498], ["Si", 5.408, -0.366, 18.663], ["Si", 6.967, -2.569, 18.912], ["Si", 2.388, 1.882, 19.288], ["Si", 5.071, 2.181, 19.528], ["Co", 7.565, -0.384, 19.705], ["Co", 10.249, -0.186, 19.877], ["Co", 3.767, 0.315, 20.278], ["Co", 5.404, -1.818, 20.44], ["Si", 8.981, -1.967, 20.631], ["Si", 1.604, -0.168, 20.879]], "upper_crystal": {"fills_the_heights_above_A": 21.057, "vectors_A": [[-1.7891, -4.0005, 0.0], [8.9455, -4.0005, 0.0], [3.5782, -1.6002, 1.9599]], "atoms_A": [["Co", 5.404, 2.983, 14.564], ["Co", 5.552, -0.485, 16.362], ["Co", 3.988, 1.216, 17.751], ["Co", 6.672, 1.414, 17.912], ["Si", 5.404, -0.368, 18.667], ["Si", 5.179, 3.032, 16.954], ["Si", 6.858, 1.382, 15.607], ["Si", 4.174, 1.081, 15.361]]}}, "notes_on_the_results": {"doubts": ["In r²SCAN, PBEsol and LDA: a crystal has few channels. ", "In r²SCAN: the program warned of cutoff below recommended.", "In PBEsol and LDA: the program warned of lost moment."]}, "run_times": ["r²SCAN relaxation between two leads, in our DFT code (128 atoms): 32 s on one H200.", "r²SCAN transmission in our DFT code (276 atoms): 1,045 s on one H100.", "PBEsol transmission in our DFT code (276 atoms): 1,081 s on one H100.", "LDA transmission in our DFT code (276 atoms): 792 s on one H100."]}